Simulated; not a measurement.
{"formula": "SrCa2V2O8", "space_group": "R-3", "property": "lattice thermal conductivity", "of": {"temperature_K": 600}, "method": {"name": "the phonons' Boltzmann equation with three-phonon, four-phonon and isotope scattering, and wave-like tunnelling between branches, on forces from r²SCAN", "program": "The DFT code, phono3py 4.13 and FourPhonon 1.3, with our own scripts for the force constants", "known_error": "In our tests near 300 K, some in PBEsol, crystals that were too anharmonic for this method or had imaginary modes came out at 0.3 to 4 times the measured value."}, "notes": ["The crystal is taken as perfectly ordered, and any mixing of its elements on one kind of site, as in a solid solution, would usually lower the conductivity, and greatly if their masses differ widely.", "An element's sites are numbered in the order in which the structure lists them.", "Wavevectors q are in the reciprocal axes of the conventional cell.", "The remaining notes are on the crystal's structure and ground state.", "In our tests on thirteen oxides of pentavalent V, the gap in r²SCAN was from 13% narrower than the measured one to 30% wider, and more often wider."], "caution": "Some of these results are doubtful; see the notes after them.", "values": {"conductivity_W_per_m_K": null}, "structure": {"cell": {"a": 5.518, "c": 19.304}, "sites": [["Sr", "3a", 0, 0, 0], ["Ca", "6c", 0, 0, 0.1988], ["V", "6c", 0, 0, 0.4084], ["O", "6c", 0, 0, 0.3213], ["O", "18f", 0.0032, 0.427, 0.2296]], "relaxed_in": "r²SCAN", "starting_structure": "a calculated one, made by putting other elements into a structure from the Materials Project or the Crystallography Open Database and relaxing it with the learned potential PET-OMat"}, "ground_state": {"method": "r²SCAN", "program": "dft", "energy_above_hull_meV_per_atom": 0, "magnetic_order": "none"}, "notes_on_the_results": {"notes": ["The conductivity isn't settled, since at 600 K the calculated widths of its phonons are on average 13.0% of their frequencies, and we trust this perturbation theory only up to 8%. Without four-phonon scattering, whose calculated rates are unsure once they are so high, the mean width would be 7.7%. The fitted force constants give no imaginary phonon.", "The solution itself came to 1.28 W/(m K), as a mean over directions. That and the figures below may be far off, and count as no values. In our tests, crystals that were too anharmonic mostly came out at 0.4 to 0.9 times their measured conductivities, but CuI at 4 times. The force constants were fitted to the forces in 108 randomly displaced supercells, with Born charges found by perturbation theory with r²SCAN.", "By direction, the solution came to 1.16 W/(m K) in the plane of a and b, and 1.51 along c.", "The heat capacity is 2.91 MJ/(m³ K). In displacements as large as classical thermal motion's, the cubic forces are 21% of the harmonic ones. The strongest bonds set that figure, which says little of a loosely held atom. Over all the modes, most of which carry little heat, the phonons' widths are on average 13.0% of their frequencies, and would be 7.7% without four-phonon scattering. Four-phonon collisions make 34% of the scattering of those that carry the heat.", "Half of the heat is carried by phonons below 110 cm⁻¹, and nine tenths below 816, in a spectrum that reaches 973 and whose widest gap runs from 442 to 772. Half is carried by free paths of over 0.78 nm, in modes that hold 3.4% of the heat capacity. Half is carried by phonons that are faster than 2.4 km/s, and half by those that live longer than 0.35 ps. These medians follow whichever modes still carry the heat, so more scattering can raise them.", "By frequency, in steps of 100 cm⁻¹ from zero, the shares of the heat are 47, 20, 8, 7, 3, 0, 0, 2 and 9%, with 4% above 900. By branch, counted from the lowest at each wavevector, the first 6 carry 12, 21, 6, 3, 10 and 2%, and the other 33 together 45%.", "These are the 8 modes with the largest shares of the heat on this mesh of 729 wavevectors, each with its number of equivalent wavevectors, its frequency, speed and lifetime, and their joint share: branch 2 at q = (1/9, 0, 0), ×6, 29 cm⁻¹, 3.8 km/s, 5.4 ps, 5.8%; branch 2 at q = (0, 1/9, 1/3), ×6, 34 cm⁻¹, 3.4 km/s, 5.7 ps, 3.8%; branch 1 at q = (1/9, 0, 0), ×6, 21 cm⁻¹, 2.7 km/s, 6.3 ps, 3.5%; branch 2 at q = (1/9, 0, 1/3), ×6, 34 cm⁻¹, 3.6 km/s, 4.4 ps, 3.3%; branch 1 at q = (1/9, 0, 1/3), ×6, 34 cm⁻¹, 3.3 km/s, 3.5 ps, 2.2%; branch 2 at q = (0, 0, 1/3), ×2, 21 cm⁻¹, 3.6 km/s, 8.4 ps, 2.0%; branch 1 at q = (0, 0, 1/3), ×2, 21 cm⁻¹, 3.6 km/s, 8.4 ps, 2.0%; branch 3 at q = (1/9, 0, 0), ×6, 46 cm⁻¹, 5.6 km/s, 0.68 ps, 1.6%. The modes nearest Γ also stand for the longer waves that the mesh misses, so their shares, and those of the lowest frequencies, depend on the mesh. The four-phonon rates are sampled at random, so the lifetime and share of a mode that is scattered mostly that way can be far off.", "It would be 40% higher without four-phonon scattering, the same with one isotope of each element, and the same by relaxation times. Tunnelling between modes gives 58% of it, or 0.74 W/(m K), which is left out of the shares of the heat above. Our own correction for the longest sound waves, which phono3py's mesh samples poorly, gives 4% of the conductivity. In grains of 100 nm, whose walls scatter every phonon, it is 1.25 W/(m K), or 98% as much. That includes 0.74 W/(m K) of tunnelling, which was calculated again with the walls' scattering added to the modes' widths. Of the heat in those grains, tunnelling aside, half is carried below 119 cm⁻¹ and nine tenths below 821, and the lowest three branches carry 36%. With tunnelling, the conductivity within such a grain is 1.14 W/(m K) along a, 1.14 along b and 1.47 along c. Tunnelling isn't calculated again for the mean values without four-phonon scattering and with one isotope of each element, but is held at 0.74 W/(m K).", "By the fitted force constants, the lowest optical mode at Γ is 65 cm⁻¹, moving the atoms mostly perpendicular to c, with 62% of its kinetic energy on Sr and 32% on O (27% on O1); and the lowest mode of the waves that double the cell, at q = (0, 1/2, 1), is 25 cm⁻¹, moving the atoms mostly perpendicular to c, with 58% of its kinetic energy on Sr and 26% on O (18% on O2). Under 40 cm⁻¹ the fit can be off by tens of cm⁻¹, and can hide a weak instability. A mode can be low because its atoms are heavy, so these shares needn't show which atom is held most loosely.", "At 600 K its phonons are strongly damped. Heat then also shifts their frequencies, which is left out, and can change the value by a third or more.", "A separate calculation of its harmonic spectrum, by frozen waves, found no imaginary mode at its own wavevectors."]}, "run_times": {"this_property": ["Drawing of randomly displaced supercells: 1 s on 4 vCPUs (Intel Xeon).", "r²SCAN single point, 58 runs: from 12 s (39 atoms, 2×2×2 k-mesh) to 35 s (65 atoms, 4 k-points) on 4 vCPUs (AMD EPYC), summing to 21 min.", "r²SCAN single point, 54 runs: from 8 s (52 atoms, 2×2×2 k-mesh) to 19 s (65 atoms, 6 k-points) on 16 vCPUs, summing to 11 min.", "r²SCAN DFPT permittivity and Born charges with their ground state (13 atoms, 4×4×4 k-mesh, further k-points of its own for the field's response): 9 s on 16 vCPUs (AMD EPYC).", "phono3py and FourPhonon, phonon Boltzmann transport with three-phonon scattering and randomly sampled four-phonon processes, after a fit of force constants to given forces (13 atoms, 729 three-phonon q-points): 5.5 min on 16 vCPUs (Intel Xeon).", "Together these used 5.7 vCPU-hours."]}}